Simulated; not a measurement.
{"formula": "SrAgAu2Al", "space_group": "I-4m2", "property": "relaxed structure and formation energy", "method": {"name": "r²SCAN", "program": "our DFT code", "known_error": "On alloys and other crystals with few anions or none in our tests, it missed measured formation enthalpies by 0.05 eV per atom and volumes by 1.5% on average. Its competing phases and elements may have used any of our builds. Put on one zero, their energies agreed within 0.13 meV per atom in nine of ten, but about one magnetic run in fifty ended in another state."}, "notes": ["A learned potential took the relaxation's first steps, and DFT finished it. No distortion of lower symmetry was looked for, except any that an order of spins or orbitals brings, so the crystal may be unstable against one.", "The values with spin–orbit coupling rest on a further run, with no atom moved. All the others leave it out. In our tests on six compounds, our DFT code and VASP differed by 0.01 eV per atom on average in the coupling's effect on the formation energy.", "The hull is built from a list of measured and predicted phases of these elements, in the same method. Most of those were relaxed by a learned potential and then loosely by DFT, which in a few left the potential's cell as it was.", "In our tests the cohesive energies of 22 transition metals missed by 0.4 eV per atom on average, and a compound carries its elements' errors in proportion.", "The states at the Fermi level are averaged over about 0.1 eV.", "The formation energy is relative to fcc Sr (ferromagnetic in r²SCAN, unlike the real metal; the moments lower that metal by about 8 meV per Sr atom), fcc Ag, fcc Au and fcc Al.", "Our list of phases has no other structure of this formula, so none was compared."], "values": {"formation_energy_eV_per_atom": -0.51, "energy_above_hull_meV_per_atom": 94, "cohesive_energy_eV_per_atom": 3.53, "band_gap_eV": 0.0, "states_at_fermi_level_per_eV_per_atom": 0.32, "unenhanced_sommerfeld_coefficient_mJ_per_K2_per_mol_of_atoms": 0.75, "density_g_per_cm3": 9.21, "volume_Å3_per_atom": 22.23, "magnetic_order": "none", "formation_energy_with_spin_orbit_eV_per_atom": -0.523, "band_gap_with_spin_orbit_eV": 0.0, "states_at_fermi_level_with_spin_orbit_per_eV_per_atom": 0.33, "dimensions_of_bonding": 3, "is_polar": false, "nearest_neighbours_Å": {"Ag–Au": 2.71, "Au–Al": 2.71, "Sr–Au": 3.31}, "neighbours": {"Sr": "8 Au at 3.31 Å, 4 Ag at 3.74 Å and 4 Al at 3.74 Å", "Ag": "4 Au at 2.71 Å, 4 Al at 3.01 Å and 4 Sr at 3.74 Å", "Au": "2 Ag at 2.71 Å, 2 Al at 2.71 Å, 1 Au at 2.78 Å and 4 Sr at 3.31 Å", "Al": "4 Au at 2.71 Å, 4 Ag at 3.01 Å and 4 Sr at 3.74 Å"}, "lowest_mixture_of_other_formulas": [{"formula": "SrAu2Al", "space_group": "Pnma", "share_of_atoms": 0.8, "formation_energy_eV_per_atom": -0.754, "structure_is_by_analogy": true}, {"formula": "Ag", "share_of_atoms": 0.2}], "energy_above_that_mixture_meV_per_atom": 94}, "structure": {"cell": {"a": 4.25, "c": 12.307}, "sites": [["Sr", "2a", 0, 0, 0], ["Ag", "2c", 0, 0.5, 0.25], ["Au", "4e", 0, 0, 0.3872], ["Al", "2d", 0, 0.5, 0.75]], "relaxed_in": "r²SCAN", "before_relaxation": {"source": "a calculated one from the Alexandria database", "space_group": "I-4m2", "cell": {"a": 4.26, "c": 12.541}, "sites": [["Sr", "2a", 0, 0, 0], ["Ag", "2c", 0, 0.5, 0.25], ["Au", "4e", 0, 0, 0.3886], ["Al", "2d", 0, 0.5, 0.75]]}}, "notes_on_the_results": {"notes": ["No lower state came from starting with parallel spins."]}, "run_times": {"relaxation_and_ground_state": ["The learned potential PET-MAD, first guess at the structure, which DFT may not use (5 atoms): 16 s on 4 vCPUs (AMD EPYC).", "Our DFT code, r²SCAN single point, 5 runs (5 atoms): from 7 s (256 k-points, spin-polarised, light settings) to 19 s (800 k-points) on 4 vCPUs (Intel Xeon), summing to 64 s.", "Our DFT code, r²SCAN relaxation (5 atoms, 400 k-points, 5 steps): 26 s on 4 vCPUs (Intel Xeon).", "Our DFT code, r²SCAN single point with band energies (5 atoms, 400 k-points, bands at 184 k-points): 33 s on 4 vCPUs (Intel Xeon).", "Our DFT code, r²SCAN single point with density of states (5 atoms, 243 k-points, 1,944-point k-mesh for the density of states): 26 s on 4 vCPUs (Intel Xeon).", "Our DFT code, r²SCAN+SOC single point with density of states (5 atoms, 243 k-points, 1,944-point k-mesh for the density of states): 44 s on 16 vCPUs (Intel Xeon).", "Together these used 23 vCPU-minutes."]}}